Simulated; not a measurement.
{"material": "amorphous Al₇₂La₂₈ oxide", "family": "amorphous high-κ oxides", "design": {"base": "Al", "second": "La", "second_percent": 28, "third": null, "third_percent": 0, "fourth": null, "fourth_percent": 0, "nitrogen": 0}, "nominal_atomic_percent": {"Al": 28.8, "La": 11.2, "O": 60.0}, "method": "The learned potential PET-MAD-S 1.6 cooled 6 melts of about 100 atoms (starting temperature 3600 to 3700 K) at 80 to 82 K/ps, with its pressure corrected to DFT's, to 45% of their starting temperature, and then to 300 K in a few ps. r²SCAN+rVV10 then relaxed each glass's atoms and volume at 0 K. Springs kept the hot anions from pairing. So fast a quench leaves more disorder than a real glass has, and the composition may really crystallise or unmix. VASP then calculated the cells in r²SCAN+rVV10 at one k-point, without spin. A cell counts as relaxed if no force is over 0.15 eV/Å. A learned potential proposes how the ions follow a strain or a field, and directions in which it slides are pinned. That can leave one cell's modulus a fifth too high. The moduli are Voigt's averages, an upper bound. Neighbours are counted within 1.32 times the cation's usual distance to its three nearest anions, and their means are over the cations. The mean bond length averages each kind of bond's median. The formation energy is from the elements' crystals and molecules, whose runs had their own cutoff and k-meshes, with no correction. ε∞ and the Born charges are plain r²SCAN's. The spectrum is VASP's r²SCAN+U, with a U of 3 eV on La's 4f shell, in Dudarev's form. It is of independent electrons on a 2×2×2 mesh, with the empty bands raised by HSE06's shift from r²SCAN+U's levels. Tauc's line is fitted where α is 30,000 to 200,000 per cm, and no gap is given where it ends well below the cells' lowest transitions. The index is at 633 nm, from ε∞ in a finite field, with that spectrum's dispersion.", "check_against_measurements": {"summary": "Against measurements on dense films and bulk glasses of oxides and oxynitrides, this method's mean error, and its root-mean-square error in a change, were: density 1% low and 5% (45 cases); Young's modulus 18% low and 21% (29 cases); index 1% high and 3% (34 cases); dielectric constant κ 3% low and 37% (76 cases); Tauc gap 13% low and 23% (31 cases, and 1 with no value). Over amorphous materials of all sorts, they were 1% high and 2% for 50 bond lengths, and 1% high and 13% for 53 coordination numbers. No formation energy or thermal conductivity was compared. Those cases had no U on La, so the Tauc gap and the index with it haven't been compared with measurements.", "properties": {"density": {"bar": "met", "least_change_taken_as_resolved": "12%"}, "Young's modulus": {"bar": "missed, with an error in a change of 21% (23% among films), against a bar of 11% and 64% for predicting no change", "least_change_taken_as_resolved": "26%"}, "refractive index": {"bar": "missed, with an error in a change of 4.1% among films, against a bar of 3.5% and 19% for predicting no change", "least_change_taken_as_resolved": "7%"}, "dielectric constant κ": {"bar": "missed, with an error in a change of 37% (45% among films), against a bar of 15% and 90% for predicting no change", "least_change_taken_as_resolved": "57%"}, "Tauc gap": {"bar": "missed, with an error in a change of 23%, against a bar of 9% and 39% for predicting no change", "least_change_taken_as_resolved": "26%"}, "mean bond length": {"bar": "missed, with an error in a change of 2.7% among films, against a bar of 2% and 22% for predicting no change", "least_change_taken_as_resolved": "4%"}, "mean coordination number": {"bar": "missed, with an error in a change of 13% (15% among films), against a bar of 10% and 69% for predicting no change", "least_change_taken_as_resolved": "17%"}}}, "density_g_per_cm3": {"mean": 4.288, "standard_error": 0.049, "cells": 6}, "youngs_modulus_gpa": {"mean": 119.144, "standard_error": 4.715, "cells": 5}, "refractive_index": {"mean": 1.803, "standard_error": 0.011, "cells": 4}, "static_dielectric_constant": {"mean": 12.912, "standard_error": 0.394, "cells": 4}, "tauc_gap_ev": {"mean": 5.715, "standard_error": 0.087, "cells": 4}, "mean_coordination": {"mean": 5.229, "standard_error": 0.058, "cells": 6}, "mean_bond_length_angstrom": {"mean": 2.08, "standard_error": 0.004, "cells": 6}, "formation_energy_ev_per_atom": {"mean": -3.396, "standard_error": 0.004, "cells": 6}, "reuss_lower_bound_on_youngs_modulus_gpa": 111.919, "neighbours": {"Al": {"O": {"number": 4.382, "median_distance_angstrom": 1.79}}, "La": {"O": {"number": 7.418, "median_distance_angstrom": 2.523}}, "O": {"Al": {"number": 2.106, "median_distance_angstrom": 1.79}, "La": {"number": 1.381, "median_distance_angstrom": 2.523}}}, "spectrum": {"note": "Near and below the gap it includes the defect states that so fast a quench leaves.", "photon_energy_ev": [4.7, 5.2, 5.7, 6.2, 6.7, 7.2, 7.7, 8.2, 8.7], "epsilon_2": [0.0, 0.002, 0.072, 0.156, 0.424, 0.881, 1.616, 2.582, 3.209]}, "notes_on_the_results": {"remarks": ["Cell 4 gave no elastic constants. They came out unstable, which this method's noise can cause.", "HSE06's highest filled and lowest empty levels at Γ, which may be a defect's, lie 5.33, 5.23, 5.46, 5.14 eV apart in the cells. It puts the six levels on each side of the gap 1.14 eV further apart, on average, than r²SCAN+U does.", "Tauc's line is fitted to the cells' mean r²SCAN+U spectrum of independent electrons, raised by that much, where α is 30,000 to 200,000 cm⁻¹. α first reaches 10,000 cm⁻¹ at 5.70 eV and 100,000 cm⁻¹ at 7.00 eV.", "The cells' own indices are 1.816, 1.771, 1.807, 1.820, and those cells' mean density is 4.298 g/cm³."]}, "run_times": ["melt and quench on the learned potential PET-MAD-S 1.6 (with VASP's single points, to correct its pressure), 6 runs (100 atoms): 5,888 to 8,168 s each on 4 vCPUs (AMD EPYC).", "r²SCAN+rVV10 relaxation in VASP, 6 runs (100 atoms): 204 to 1,086 s each on 16 vCPUs (AMD EPYC, Intel Xeon).", "r²SCAN response to a field in VASP, 4 runs (100 atoms): 773 to 2,536 s each on 16 vCPUs (AMD EPYC, Intel Xeon).", "r²SCAN+rVV10 force constants in VASP, 4 runs (100 atoms): 565 to 877 s each on 16 vCPUs (AMD EPYC, Intel Xeon).", "r²SCAN+rVV10 elastic constants in VASP, 5 runs (100 atoms): 824 to 1,664 s each on 16 vCPUs (AMD EPYC, Intel Xeon).", "HSE06 levels in VASP, 4 runs (100 atoms): 217 to 253 s each on 16 vCPUs (AMD EPYC, Intel Xeon).", "r²SCAN+rVV10 elastic constants in VASP, with no result: 1,528 s on 16 vCPUs (AMD EPYC).", "r²SCAN+U levels in VASP, 4 runs (100 atoms): 160 to 309 s each on 4 vCPUs (AMD EPYC).", "r²SCAN+U optical spectrum in VASP, 4 runs (100 atoms): 687 to 916 s each on 16 vCPUs (AMD EPYC, Intel Xeon)."]}